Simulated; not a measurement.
{"formula": "La2ZrAu3Al4", "space_group": "P-4m2", "property": "plasma frequency and Fermi velocity", "method": {"name": "r²SCAN", "program": "The DFT code and BoltzTraP2 26.3.1", "known_error": "In our tests on 28 metals, its plasma frequencies missed the measured ones by 13% in the median and were mostly too high, most of all in the magnets Fe and FeSn, at 1.7 and 2.6 times the measured."}, "notes": ["BoltzTraP2 interpolated the bands from 105 irreducible k-points. The sums over the Fermi surface are at 300 K, without spin–orbit coupling. The plasma frequency is Drude's, unscreened. All electrons are taken to have one mean free path λ, which isn't calculated. Correlations that make electrons heavier are left out."], "values": {"plasma_frequency_eV": 3.03, "rms_fermi_velocity_1e5_m_per_s": 3.77, "resistivity_times_mean_free_path_1e-16_ohm_m2": 22.5, "lowest_plasma_frequency_eV": 1.45, "highest_plasma_frequency_eV": 3.57, "resistivity_times_mean_free_path_along_best_axis_1e-16_ohm_m2": 16.7, "resistivity_times_mean_free_path_along_worst_axis_1e-16_ohm_m2": 73.9}, "structure": {"cell": {"a": 4.374, "c": 11.315}, "sites": [["La", "2g", 0, 0.5, 0.2559], ["Zr", "1a", 0, 0, 0], ["Au", "1b", 0.5, 0.5, 0], ["Au", "2g", 0, 0.5, 0.6235], ["Al", "1c", 0.5, 0.5, 0.5], ["Al", "1d", 0, 0, 0.5], ["Al", "2g", 0, 0.5, 0.8486]], "relaxed_in": "r²SCAN", "starting_structure": "a calculated one from the Alexandria database"}, "ground_state": {"method": "r²SCAN", "program": "dft", "energy_above_hull_meV_per_atom": 79, "magnetic_order": "none"}, "notes_on_the_results": {"notes": ["The plasma frequency is 3.57 eV in the ab plane and 1.45 along c, with a root mean square of 3.03. On their own k-mesh, these sums have 0.53 states per eV and atom at the Fermi level.", "The resistivity times λ is 16.7 × 10⁻¹⁶ Ω m² in the ab plane and 73.9 along c, with a harmonic mean of 22.5."]}, "run_times": {"this_property": ["r²SCAN single point with band energies (10 atoms, 196 k-points, bands at 45 k-points): 18 s on 4 vCPUs (AMD EPYC).", "r²SCAN single point with band energies, 2 runs (10 atoms, 196 k-points): 11 s (bands at 105 k-points) and 20 s (bands at 320 k-points) on 16 vCPUs (AMD EPYC).", "BoltzTraP2, band interpolation and Boltzmann transport, 2 runs (10 atoms, 8 bands): 3 s (45 irreducible k-points) and 4 s (105 irreducible k-points) on 4 vCPUs (Intel Xeon).", "Together these used 9.9 vCPU-minutes."]}}